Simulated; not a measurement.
{"formula": "HgCd3Te4", "space_group": "I-42m", "property": "point defect", "of": {"defect": "Li on Cd's site", "site": ["Cd", "2b", 0, 0, 0.5]}, "method": {"name": "HSE06 supercell at one k-point, with the atoms held where r²SCAN+rVV10 left them after a search in PBEsol, and corrected for its size", "program": "VASP 6.6.1, with our DFT code for the band gap and the permittivities, and pydefect 0.10.1 for the correction", "known_error": "Only two deep acceptors' levels were checked, which were 0.06 and 0.13 eV deeper than measured."}, "notes": ["Charges from +1 to −1 were calculated, in a supercell of 48 atoms whose images lie 12.2 Å apart. There, at one mean-value k-point, away from Γ, VASP relaxed nine defect structures with PBEsol, and then, with r²SCAN+rVV10, the best at each charge that the defect held. A relaxation stops, often at its first step in the second functional, once it is predicted to gain under 4 meV more in the first or 8 meV in the second, and that gain is counted. One that runs out of steps may have up to 50 meV left. The size correction (after Kumagai and Oba) uses a static permittivity of 12.9. Of two sites it is on the one that is lowest at a charge of −1, by 0.01 eV in PBEsol. Its other charges were started only there, and on another site its levels may differ.", "This Li has no valence electron left to give once the defect's charge is −1, so at +1 the further holes are on the host's atoms, some of which may have formed a new bond. Only the nearest neighbours are listed, so longer bonds may be left out.", "The remaining notes are on the crystal's structure and ground state.", "Without spin–orbit coupling, a narrow gap in r²SCAN+rVV10 of a compound of Sb, Te, Hg or Tl can be too wide as well as too narrow.", "With spin–orbit coupling a gap in r²SCAN+rVV10 is usually too narrow, so it needn't be nearer the real one than the gap without."], "caution": "Some of these results are doubtful; see the notes after them.", "values": {"host_band_gap_eV": 1.15, "stable_charges": [1, -1], "further_charges_may_be_stable": true, "transition_levels": [{"charges": "+1/-1", "above_valence_band_eV": 0.09, "below_conduction_band_eV": 1.06}]}, "structure": {"cell": {"a": 6.518, "c": 13.042}, "sites": [["Hg", "2a", 0, 0, 0], ["Cd", "2b", 0, 0, 0.5], ["Cd", "4d", 0, 0.5, 0.25], ["Te", "8i", 0.2494, 0.2494, 0.3747]], "relaxed_in": "r²SCAN+rVV10", "starting_structure": "a calculated one from the Alexandria database"}, "ground_state": {"method": "r²SCAN+rVV10", "program": "our DFT code", "energy_above_hull_meV_per_atom": 3, "magnetic_order": "none"}, "notes_on_the_results": {"notes": ["VASP then ran HSE06 on three of the defect's structures and on the perfect cell, with the atoms held. Those are the states that were stable in r²SCAN or might become so, and the hybrid hasn't tested any other charge. The valence-band top is the perfect cell's highest level, moved by r²SCAN's step from its k-point to the true top, and the gap of 1.1 eV is HSE06's by our DFT code. These values leave out spin–orbit coupling, which narrows the ground state's gap by 0.25 eV.", "As the Fermi level rises through the gap, the defect's charge goes from +1 to −1. (+1/−1) lies 0.09 eV above the valence-band top and 1.06 eV below the conduction-band bottom. It takes more than one electron at once, but there the charge 0 lies 0.05 eV higher by a hydrogen-like estimate, so near that a negative U isn't shown.", "Counting from the valence-band top, the study from r²SCAN+rVV10's energies, in the same gap, has (0/−1) shallow, about 0.041 eV from the valence-band top by a hydrogen-like model.", "At a charge of −1, it has 4 Te at 2.73 Å, where Cd had 4 Te at 2.82 Å. At a charge of +1, it has 4 Te at 2.61 to 2.78 Å, where Cd had 4 Te at 2.82 Å, and lies 0.5 Å off the site, and 2 Te atoms have moved 0.9 Å off their sites.", "A charge of 0 came out stable in r²SCAN, and here its energy is only an estimate, so the level that skips it may be false.", "The level (+1/−1) lies so near the valence-band top that the charge +1 may not be stable.", "Another form of this crystal is 1 meV per atom lower, so this one may be unstable to a distortion that this supercell can't hold."]}, "run_times": {"this_property": ["Our DFT code, r²SCAN single point, 2 runs (8 atoms): 5 s (32 k-points) and 15 s (147 k-points) on 4 vCPUs (Intel Xeon 6975P-C).", "Our DFT code, r²SCAN single point with band energies, 3 runs (8 atoms, 75 k-points): from 7 s (bands at 4 k-points) to 22 s (bands at 61 k-points) on 4 vCPUs (AMD EPYC), summing to 49 s.", "Our DFT code, HSE06 single point (8 atoms, 75 k-points): 80 s on 16 vCPUs (Intel Xeon).", "Our DFT code, r²SCAN DFPT Γ-point phonons, permittivity and Born charges with their ground state (8 atoms, 147 k-points, further k-points of its own for the field's response): 69 s on 16 vCPUs (AMD EPYC).", "pydefect, finite-size charge corrections, 10 runs: 2 to 3 s each on 4 vCPUs, summing to 23 s.", "Its runs, timed or not, include those on the perfect crystal, and the semilocal search for the defect's structures."]}}